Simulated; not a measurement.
{"property": "core-level binding energies and their shifts (XPS)", "surface": "bare Ir(111)", "species": "Ta(NMe2)5 (pentakis(dimethylamido)tantalum), adsorbed whole. Its Ta is bonded to 2 Ir of the surface; 3 of its N are each bonded to 1 Ir of the surface.", "structure_from": "r²SCAN+rVV10 in our DFT code relaxed it, after a search with a learned potential. It's the lowest structure found in which the adsorbate stays whole, and its reactions, which may lead lower, weren't searched for. In that functional it lies at -2.14 eV from the clean slab and the free adsorbate.", "series": ["Core levels after adsorption of compounds of Ta on bare Ir(111), changing the ligands", "Core levels after adsorption of Ta(NMe2)5 on the close-packed faces of bare metals, changing the metal"], "slab": "The slab was cut from the bulk crystal, with 4 atomic layers. The lowest 2 are held at the bulk's places. Here its cell has 64 Ir, Ta, 10 C, 5 N and 30 H in all, on 1.02 nm², which makes 0.98 of the added species per nm².", "definition": "A binding energy is the energy that takes one electron out of that atom's core shell, with the other electrons relaxed and the nuclei held, as in the main line of an X-ray photoelectron spectrum (XPS). It counts from the Fermi level. For a shift from a gas, the clean face's work function is added. A shift is this line less the other, so that a positive one is a higher binding energy. Its initial-state part is the change in the depth of the shell's Kohn–Sham level without a hole, and its final-state part is the rest, which is negative where the hole is better screened. Satellites, multiplets and vibrations are left out.", "method": "Plane-wave PAW DFT in VASP 6.6.1, in r²SCAN, RPBE and PBEsol, all on that one structure, with a cutoff of 450 eV, real-space projectors, Gaussian smearing of 0.15 eV, a shifted 3×3 mesh, and the Coulomb kernel cut off across the vacuum. The PAW files are Ir, Ta_pv, C, N_GW and H. Each energy is the difference of two self-consistent total energies, with and without the hole (ΔSCF). The hole is spherical and has no spin, and the rest of the core is frozen. The runs have no spin. The electron goes to the Fermi level. Our own classical correction, for a charge and its mirror image with the calculated dipole, takes out the repulsion of the hole's periodic images. Charges are Bader's, from critic2, and count the hole's own. They're only a rough guide to a shift, since a hole makes its atom's basin swell, and the border between two atoms of one element moves easily. So a species' gain of Bader electrons overstates what the hole draws from the slab, most of all where its atom is bonded to the surface. A bond here is a distance within about 0.4 Å of the sum of two covalent radii.", "scale": "The calculation gives only differences, so each functional is made to match one measured line of each element, which no shift depends on: Ta 4f7/2 at 21.6 eV from the Fermi level in tantalum (as given by the X-Ray Data Booklet); N 1s at 405.52 eV in NH3 gas (as given by Jana and Herbert, 2023); C 1s at 290.84 eV in CH4 gas (as given by Wang and Chong, 2025); Ir 4f7/2 at 60.8 eV from the Fermi level in iridium (as given by the X-Ray Data Booklet).", "known_errors": "Our lab check was on faces of metals, clean and with atoms or small molecules. r²SCAN missed 19 measured shifts of the substrate's own top atoms by 0.07 eV on average, or 20% of their mean size (RPBE by 0.06 eV and PBEsol by 0.06 eV), and by 0.1 at most, and had the right sign in 15 of the 15 of 0.2 eV or more. It missed 34 binding energies by 0.20 eV on average, or 0.05% (RPBE by 0.26 eV and PBEsol by 0.27 eV), and by 0.7 at most. In a change of those from one species or surface to another it missed by 0.29 eV, or 23% of the changes' mean size. That met our own marks. It had no case like this one, with such a species on this sort of substrate, so these values' errors may be larger. A transition metal's own line in a compound is less sure: r²SCAN missed 6 measured shifts of Ti, Cr, Fe and Co between gases by 0.45 eV on average, or 18% (HSE06 by 0.30 eV). The scale of Ta is set in a metallic crystal, and carries over to other materials less well. On such scales r²SCAN's binding energies of gases were off from measurements by -0.1 to +0.1 eV for Sn, -1.2 to -0.3 eV for Ti, -1.1 to -0.3 eV for Cr, +0.3 to +0.4 eV for Fe and +0.2 to +0.9 eV for Co (at most 0.3%), and no other element was tested. A distance between such a line and another element's has that error too, and shifts between like compounds should be surer. On the molecules by which we chose the PAW files, r²SCAN's shifts differed on average from those of all-electron PySCF, whose whole core relaxes, by 0.19 eV for Ta (6%; 3 molecules; 0.07 eV in the final-state part alone), 0.04 eV for N (1%; 8 molecules; 0.02 eV in the final-state part alone) and 0.05 eV for C (1%; 10 molecules; 0.03 eV in the final-state part alone). No all-electron calculation has tested the frozen core of Ir. In tests on Al, Cu or Ru, a line moved by 0.02 eV on average and 0.07 at most with the holes twice as far apart, at the same coverage (6 holes, in PBEsol); by 0.01 eV on average and 0.02 at most with a finer k-mesh (6 holes, in PBEsol); by 0.04 eV on average and 0.14 at most with a cutoff of 600 eV and exact projectors (6 holes, in r²SCAN). At the top of a tall species the holes' distance moved one by 0.11 eV. No thicker slab of a metal was tested. No shift of a surface species from a free molecule was checked against measurements, and such a one also has the error of the face's vacuum level. The lines are for this coverage, and include the field of the species in the other cells. In three PBEsol tests outside metals, a quarter of the coverage moved a line by 0.14 to 0.37 eV, or 14 to 27% of the species' change to the vacuum level. A line also depends on its structure: bonds 0.02 Å shorter moved one molecule's Hf 4f by 0.22 eV.", "doubts_on_the_structure": ["It counts as whole, but has 1 Ta–N bond stretched by over 18%, and so has gone part of the way to a reaction."], "substrate": {"about": "Its own lines are of a hole in a supercell of 64 atoms of the bulk crystal, at the slab's calculated lattice. The scales' crystals have lattices of their own, so even a pure metal's line can differ a little from the one that sets its scale.", "binding_energy_eV": {"Ir 4f7/2": {"r²SCAN": 60.81, "RPBE": 60.81, "PBEsol": 60.81}}, "clean_face's_work_function_eV": {"r²SCAN": 5.56, "RPBE": 5.35, "PBEsol": 5.64}, "work_function_with_the_species_in_r²SCAN_eV": 3.49}, "lines": [{"line": "Ta 4f7/2", "atom": "Ta1", "which_is": "Ta in Ta(NMe2)5, bonded to 5 N, and to 2 Ir of the surface", "atoms_like_it_with_itself": 1, "bond_lengths_ang": {"N": [2.06, 2.08, 2.25, 2.28, 2.45], "surface Ir": [2.71, 2.86]}, "height_over_the_clean_face's_outermost_heavy_atom_ang": 2.5, "binding_energy_eV": {"r²SCAN": 24.4, "RPBE": 24.14, "PBEsol": 24.04}, "shifts": [{"from": "free Ta(NMe2)5's Ta bonded to 5 N", "eV": {"r²SCAN": 0.59, "RPBE": 0.49, "PBEsol": 0.78}, "initial-state_part_in_r²SCAN_eV": 2.95, "final-state_part_in_r²SCAN_eV": -2.36}], "in_r²SCAN": {"bader_charge_without_and_with_the_hole_e": [2.36, 1.91], "species'_gain_of_bader_electrons_with_the_hole": 1.09, "correction_for_the_hole's_images_already_included_eV": 0.0}}, {"line": "N 1s", "atom": "N2", "which_is": "N in Ta(NMe2)5, bonded to 2 C and Ta, and to Ir of the surface", "atoms_like_it_with_itself": 3, "bond_lengths_ang": {"C": [1.48, 1.48], "Ta": [2.28], "surface Ir": [2.18]}, "height_over_the_clean_face's_outermost_heavy_atom_ang": 2.4, "binding_energy_eV": {"r²SCAN": 398.51, "RPBE": 398.55, "PBEsol": 398.71}, "shifts": [{"from": "free Ta(NMe2)5's N bonded to 2 C and Ta (the mean of 5 such atoms, at 402.88 eV in r²SCAN, which lie from 402.74 to 403.32)", "eV": {"r²SCAN": 1.19, "RPBE": 1.07, "PBEsol": 1.3}, "initial-state_part_in_r²SCAN_eV": 3.5, "final-state_part_in_r²SCAN_eV": -2.31}], "in_r²SCAN": {"bader_charge_without_and_with_the_hole_e": [-1.14, -1.15], "species'_gain_of_bader_electrons_with_the_hole": 0.72, "range_of_the_like_atoms'_initial-state_shifts_from_this_one_eV": [-0.3, 0.04], "correction_for_the_hole's_images_already_included_eV": -0.01}}, {"line": "C 1s", "atom": "C3", "which_is": "C in Ta(NMe2)5, bonded to 3 H and N", "atoms_like_it_with_itself": 10, "bond_lengths_ang": {"H": [1.09, 1.1, 1.1], "N": [1.45]}, "height_over_the_clean_face's_outermost_heavy_atom_ang": 5.5, "doubt": "With a hole in every cell the work function is under 2 eV, so the species probably draws too many electrons. In one such test, putting the holes twice as far apart cut those by 30%, and the line by 0.11 eV. The hole draws much of an electron from the slab, although it lies over 4 Å above the surface. That state may be weak in a spectrum, whose main line would then lie higher.", "binding_energy_eV": {"r²SCAN": 285.62, "RPBE": 285.62, "PBEsol": 285.62}, "shifts": [{"from": "free Ta(NMe2)5's C bonded to 3 H and N", "eV": {"r²SCAN": 0.51, "RPBE": 0.39, "PBEsol": 0.61}, "initial-state_part_in_r²SCAN_eV": 1.99, "final-state_part_in_r²SCAN_eV": -1.48}], "in_r²SCAN": {"bader_charge_without_and_with_the_hole_e": [0.41, -0.76], "species'_gain_of_bader_electrons_with_the_hole": 0.77, "range_of_the_like_atoms'_initial-state_shifts_from_this_one_eV": [-0.2, 0.25], "correction_for_the_hole's_images_already_included_eV": -0.17}}, {"line": "N 1s", "atom": "N4", "which_is": "N in Ta(NMe2)5, bonded to 2 C and Ta", "atoms_like_it_with_itself": 1, "bond_lengths_ang": {"C": [1.45, 1.45], "Ta": [2.08]}, "height_over_the_clean_face's_outermost_heavy_atom_ang": 4.5, "doubt": "With a hole in every cell the work function is under 2 eV, so the species probably draws too many electrons. In one such test, putting the holes twice as far apart cut those by 30%, and the line by 0.11 eV. The hole draws much of an electron from the slab, although it lies over 4 Å above the surface. That state may be weak in a spectrum, whose main line would then lie higher.", "binding_energy_eV": {"r²SCAN": 397.61, "RPBE": 397.68, "PBEsol": 397.85}, "shifts": [{"from": "free Ta(NMe2)5's N bonded to 2 C and Ta (the mean of 5 such atoms, at 402.88 eV in r²SCAN, which lie from 402.74 to 403.32)", "eV": {"r²SCAN": 0.29, "RPBE": 0.21, "PBEsol": 0.44}, "initial-state_part_in_r²SCAN_eV": 2.01, "final-state_part_in_r²SCAN_eV": -1.72}], "in_r²SCAN": {"bader_charge_without_and_with_the_hole_e": [-1.23, -1.18], "species'_gain_of_bader_electrons_with_the_hole": 0.8, "correction_for_the_hole's_images_already_included_eV": -0.11}}, {"line": "N 1s", "atom": "N5", "which_is": "N in Ta(NMe2)5, bonded to 2 C and Ta", "atoms_like_it_with_itself": 1, "bond_lengths_ang": {"C": [1.45, 1.47], "Ta": [2.06]}, "height_over_the_clean_face's_outermost_heavy_atom_ang": 3.5, "binding_energy_eV": {"r²SCAN": 397.72, "RPBE": 397.76, "PBEsol": 397.94}, "shifts": [{"from": "free Ta(NMe2)5's N bonded to 2 C and Ta (the mean of 5 such atoms, at 402.88 eV in r²SCAN, which lie from 402.74 to 403.32)", "eV": {"r²SCAN": 0.39, "RPBE": 0.28, "PBEsol": 0.52}, "initial-state_part_in_r²SCAN_eV": 2.4, "final-state_part_in_r²SCAN_eV": -2.01}], "in_r²SCAN": {"bader_charge_without_and_with_the_hole_e": [-1.18, -1.16], "species'_gain_of_bader_electrons_with_the_hole": 0.74, "correction_for_the_hole's_images_already_included_eV": -0.03}}, {"line": "Ir 4f7/2", "atom": "Ir6", "which_is": "surface Ir bonded to 9 Ir, and to N and Ta of the species", "atoms_like_it_with_itself": 1, "bond_lengths_ang": {"Ir": "2.70 to 2.84", "species N": [2.14], "species Ta": [2.86]}, "height_over_the_clean_face's_outermost_heavy_atom_ang": 0.2, "binding_energy_eV": {"r²SCAN": 60.67, "RPBE": 60.66, "PBEsol": 60.67}, "shifts": [{"from": "the substrate's own line", "eV": {"r²SCAN": -0.13, "RPBE": -0.14, "PBEsol": -0.14}, "initial-state_part_in_r²SCAN_eV": -0.29, "final-state_part_in_r²SCAN_eV": 0.16}], "in_r²SCAN": {"bader_charge_without_and_with_the_hole_e": [-0.01, -0.15], "correction_for_the_hole's_images_already_included_eV": 0.0}}, {"line": "Ir 4f7/2", "atom": "Ir7", "which_is": "surface Ir bonded to 9 Ir, and to N of the species", "atoms_like_it_with_itself": 2, "bond_lengths_ang": {"Ir": "2.71 to 2.83", "species N": [2.18]}, "height_over_the_clean_face's_outermost_heavy_atom_ang": 0.2, "binding_energy_eV": {"r²SCAN": 60.62, "RPBE": 60.61, "PBEsol": 60.62}, "shifts": [{"from": "the substrate's own line", "eV": {"r²SCAN": -0.19, "RPBE": -0.2, "PBEsol": -0.18}, "initial-state_part_in_r²SCAN_eV": -0.28, "final-state_part_in_r²SCAN_eV": 0.09}], "in_r²SCAN": {"bader_charge_without_and_with_the_hole_e": [0.1, -0.06], "correction_for_the_hole's_images_already_included_eV": 0.0}}, {"line": "Ir 4f7/2", "atom": "Ir8", "which_is": "surface Ir bonded to 9 Ir, and to Ta of the species", "atoms_like_it_with_itself": 1, "bond_lengths_ang": {"Ir": "2.68 to 2.82", "species Ta": [2.71]}, "height_over_the_clean_face's_outermost_heavy_atom_ang": 0.1, "binding_energy_eV": {"r²SCAN": 60.32, "RPBE": 60.33, "PBEsol": 60.33}, "shifts": [{"from": "the substrate's own line", "eV": {"r²SCAN": -0.49, "RPBE": -0.48, "PBEsol": -0.48}, "initial-state_part_in_r²SCAN_eV": -0.6, "final-state_part_in_r²SCAN_eV": 0.11}], "in_r²SCAN": {"bader_charge_without_and_with_the_hole_e": [-0.34, -0.47], "correction_for_the_hole's_images_already_included_eV": 0.0}}], "agreement_of_the_functionals": {"shifts_whose_sign_they_agree_on": 8, "shifts_whose_sign_they_disagree_on": 0, "their_mean_span": "0.16 eV, or 33% of the shifts' mean size"}, "clean_face's_top_atoms'_binding_energies_in_r²SCAN_eV": ["Ir bonded to 9 Ir, 0.0 Å deep: 60.34", "Ir bonded to 12 Ir, 2.2 Å deep: 60.96"], "structure": {"about": "In Å, with z along the outward normal. The atoms with lines are numbered, and the rest of the species and the slab's nearest atoms follow.", "cell_ang": [[10.844, 0.0, 0.0], [-5.422, 9.391, 0.0], [0.0, 0.0, 23.0]], "atoms": ["Ta1 0.00 0.00 0.00", "N2 0.02 2.27 -0.15", "C3 0.02 -1.25 2.93", "N4 0.56 -0.30 1.98", "N5 -1.84 0.18 0.92", "Ir6 1.68 -0.14 -2.31", "Ir7 0.25 2.23 -2.32", "Ir8 -1.13 -0.14 -2.46", "C -3.20 -0.02 0.46", "C -2.02 0.72 2.28", "H -3.75 0.93 0.38", "H -3.23 -0.51 -0.52", "H -3.75 -0.67 1.16", "H -1.09 1.10 2.70", "H -2.43 -0.05 2.95", "H -2.75 1.53 2.25", "C -1.27 2.89 0.21", "C 0.99 3.17 0.52", "H -1.38 2.91 1.30", "H -2.12 2.36 -0.23", "H -1.29 3.93 -0.15", "H 2.01 2.88 0.35", "H 0.78 3.19 1.59", "H 0.86 4.19 0.13", "C 1.53 0.51 2.69", "H 1.85 1.36 2.10", "H 2.42 -0.06 3.01", "H 1.08 0.91 3.61", "H 0.79 -1.97 3.24", "H -0.81 -1.81 2.51", "H -0.33 -0.76 3.85", "C -1.55 -2.79 0.11", "N -0.15 -2.44 -0.22", "C 0.60 -3.50 0.49", "H -2.27 -2.16 -0.44", "H -1.76 -2.63 1.17", "H -1.75 -3.84 -0.13", "H 0.16 -4.47 0.24", "H 1.64 -3.55 0.21", "H 0.53 -3.36 1.57", "C 2.78 -1.34 0.28", "N 2.24 -0.07 -0.24", "C 3.30 0.90 0.07", "H 2.45 -1.51 1.31", "H 2.44 -2.17 -0.34", "H 3.88 -1.34 0.24", "H 3.43 1.01 1.15", "H 4.26 0.55 -0.34", "H 3.12 1.88 -0.38", "Ir 0.20 -2.51 -2.36", "Ir -2.49 -2.49 -2.58", "Ir -3.81 -0.13 -2.59", "Ir 2.98 2.24 -2.58", "Ir 2.98 -2.51 -2.57", "Ir 4.36 -0.14 -2.60", "Ir -2.49 2.22 -2.58", "Ir -1.10 4.58 -2.57", "Ir 0.26 0.64 -4.64", "Ir 1.60 4.57 -2.57", "Ir 4.32 4.54 -2.57", "Ir -1.09 -1.68 -4.71", "Ir -2.44 0.66 -4.74", "Ir 1.59 -1.68 -4.66", "Ir -1.08 2.98 -4.71", "Ir 1.59 2.97 -4.70", "Ir 2.95 0.65 -4.73", "Ir -3.81 4.55 -2.56", "Ir -5.17 2.22 -2.58", "Ir 0.24 6.90 -2.57"]}, "run_times": ["the ground state of a slab in VASP, in PBEsol and then RPBE and then r²SCAN (110 atoms): 3,382 s on 16 vCPUs (AMD EPYC).", "a core hole of a slab in VASP, in PBEsol and then RPBE and then r²SCAN, 8 runs (110 atoms): 1,978 to 3,674 s each on 16 vCPUs (AMD EPYC, Intel Xeon)."]}